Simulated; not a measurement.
{"formula": "Y2IrAuAl4", "space_group": "Amm2", "property": "orbital make-up of the electronic states", "method": {"name": "r²SCAN, with Löwdin's projections of the states", "program": "our DFT code", "known_error": "In our tests on 61 crystals, our DFT code and VASP agreed within 0.05 eV on a centre and 1 point on a share nine times in ten, but another choice of orbitals often changes a share by 10 to 60% of itself, and typically moves a centre by 0.1 eV, or by 0.3 for an early metal's d and 0.7 for a metal's p."}, "notes": ["Our DFT code projects the states on free atoms' orbitals, made orthogonal by Löwdin's method, and our own script averages over energy, so counts and shares are approximate.", "A shell's centre is the mean energy of the middle 80% of its filled states, over all its element's atoms, and its marks are the means around their 10% and 90% points. Its count includes its share of the bonds, so a formally empty shell has one too.", "Energies are from the Fermi level, and states are counted down to −12 eV, or −17 for Y 4d and Al 3p. A shell may have gaps between its marks, so its centre is a mean and needn't be a level. Weight in a distant band can pull a mark far out, and the centre too.", "Densities of states are of both spins, and are converged to about 5%, except beside narrow peaks and in dips. Those at the Fermi level are averaged over about 0.1 eV, so beside a steep edge they take in its tail.", "The rest of the states lies in shells that aren't named, such as most elements' outer s, or in no orbital, as between the atoms. Most metals' empty p shells aren't projected on, so their neighbours' counts and shares take in part of that weight.", "The d shell of Y is wide enough to take in part of the neighbours' states, so its weight in the filled states and at the Fermi level can be too high.", "These states are calculated without spin–orbit coupling, which would split Au 5d and Ir 5d."], "structure": {"cell": {"a": 6.982, "b": 4.246, "c": 10.37}, "sites": [["Y", "2a", 0, 0, 0], ["Y", "2b", 0.5, 0, 0.1392], ["Ir", "2a", 0, 0, 0.2801], ["Au", "2b", 0.5, 0, 0.8561], ["Al", "4c", 0.1891, 0, 0.7161], ["Al", "4c", 0.2983, 0, 0.4213]], "relaxed_in": "r²SCAN", "starting_structure": "a calculated one from the Open Quantum Materials Database"}, "values": {"filled_shells": {"Y 4d": {"electrons_per_atom": 2.1, "centre_eV": -2.38, "lower_mark_eV": -6.3, "upper_mark_eV": -0.3}, "Ir 5d": {"electrons_per_atom": 8.2, "centre_eV": -2.92, "lower_mark_eV": -4.5, "upper_mark_eV": -1.3}, "Au 5d": {"electrons_per_atom": 9.5, "centre_eV": -5.95, "lower_mark_eV": -6.8, "upper_mark_eV": -4.5}, "Al 3p": {"electrons_per_atom": 2.3, "centre_eV": -3.06, "lower_mark_eV": -6.9, "upper_mark_eV": -0.6}}, "states_at_the_fermi_level_per_eV_per_atom": 0.35, "mean_states_per_eV_per_atom_in_ranges_from_the_fermi_level": {"−1.5 to 0 eV": 0.55, "−0.3 to 0 eV": 0.47, "0 to 0.3 eV": 0.28, "0 to 1.5 eV": 0.34}, "shares_at_the_fermi_level_percent": {"Y 4d": 40, "Al 3p": 35, "Ir 5d": 11, "Au 5d": 2, "the rest": 12}, "states_at_the_fermi_level_per_eV_per_atom_of_its_element": {"Y 4d": 0.56, "Ir 5d": 0.31, "Au 5d": 0.055, "Al 3p": 0.24}}, "ground_state": {"method": "r²SCAN", "program": "our DFT code", "energy_above_hull_meV_per_atom": 50, "magnetic_order": "none"}, "notes_on_the_results": {"notes": ["Within 1.5 eV of the Fermi level the density of states, per eV and atom and averaged over about 0.1 eV, is highest (0.83) at the upper end of that range. Within 1.5 eV of the Fermi level it is lowest (0.21) at +0.60 eV."]}, "run_times": {"this_property": ["Our DFT code, r²SCAN single point with density of states (8 atoms, 405 k-points, 2,890-point k-mesh for the density of states): 34 s on 16 vCPUs (AMD EPYC)."]}}